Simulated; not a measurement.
{"formula": "Pb2Ti3O8", "space_group": "C2/m", "property": "Seebeck coefficient against doping and temperature", "of": {"carriers": "holes"}, "method": {"name": "Boltzmann equation at a constant relaxation time, on HSE06's bands with spin–orbit coupling, as our own script fitted them to its levels and r²SCAN's", "program": "The DFT code and BoltzTraP2 26.3.1"}, "notes": ["BoltzTraP2 interpolated the bands from 242 k-points that symmetry leaves distinct, and misses further points near the edges by about 1 meV.", "Each mass is that of one parabolic band with as many holes and the same conductivity or Seebeck coefficient.", "The values without an axis are for grains of all orientations side by side. In so low a symmetry the axes are the conductivity's principal ones, which are found anew at each doping and temperature.", "While one sign of carrier conducts, the coefficient depends on how the relaxation time changes with energy, and not on its length. The second set of values has scattering in proportion to the density of states, which in doped crystals missed measurements by more, nearly always falling short, and sometimes had the wrong sign.", "The highest power factor is sought among the dopings of 10¹⁷ to 10²¹ per cm³ that give the coefficient the carriers' own sign, and leave the Fermi level within 0.5 eV of the gap.", "Doping only moves the Fermi level in the static crystal's bands, which is crude at 10²¹ per cm³. Phonon drag and polarons are left out, and whether the crystal can be so doped or so heated isn't calculated.", "The remaining notes are on the crystal's structure and ground state.", "The gap in r²SCAN+rVV10 is typically 20 to 30% too narrow, by our tests."], "caution": "Some of these results are doubtful; see the notes after them.", "structure": {"cell": {"a": 12.214, "b": 5.999, "c": 5.133, "beta": 109.71}, "sites": [["Pb", "4i", 0.2933, 0, 0.8368], ["Ti", "2a", 0, 0, 0], ["Ti", "4h", 0, 0.2591, 0.5], ["O", "4i", 0.0874, 0, 0.3974], ["O", "4i", 0.4022, 0, 0.5365], ["O", "8j", 0.0905, 0.2273, 0.8908]], "relaxed_in": "r²SCAN+rVV10", "starting_structure": "a calculated one, made by putting other elements into a structure from the Materials Project or the Crystallography Open Database and relaxing it with the learned potential PET-OMat"}, "values": {"net_doping_per_cm3": [1e+18, 1e+19, 1e+20, 1e+21], "seebeck_coefficient_microvolt_per_K": {"300 K": [456, 262, 99, 25], "600 K": [548, 351, 168, 50], "900 K": [604, 406, 217, 77]}, "seebeck_coefficient_with_scattering_by_density_of_states_microvolt_per_K": {"300 K": [404, 213, 64, 3], "600 K": [494, 298, 120, 7], "900 K": [545, 348, 160, 16]}, "seebeck_coefficient_by_axis_microvolt_per_K": {"best conducting": {"300 K": [456, 262, 98, 25], "600 K": [548, 351, 167, 50], "900 K": [603, 406, 216, 76]}, "second": {"300 K": [456, 262, 100, 27], "600 K": [550, 353, 170, 54], "900 K": [607, 410, 220, 80]}, "third": {"300 K": [456, 262, 99, 24], "600 K": [548, 351, 167, 49], "900 K": [603, 406, 216, 74]}}, "conductivity_over_relaxation_time_1e18_per_ohm_m_s": {"300 K": [0.045, 0.44, 4.2, 31], "600 K": [0.042, 0.42, 4.0, 30], "900 K": [0.039, 0.39, 3.8, 29]}, "conductivity_over_relaxation_time_by_axis_1e18_per_ohm_m_s": {"best conducting": {"300 K": [0.086, 0.86, 8.2, 60], "600 K": [0.081, 0.81, 7.7, 58], "900 K": [0.075, 0.75, 7.2, 55]}, "second": {"300 K": [0.027, 0.27, 2.5, 20], "600 K": [0.025, 0.25, 2.4, 20], "900 K": [0.024, 0.24, 2.3, 19]}, "third": {"300 K": [0.021, 0.21, 2.0, 14], "600 K": [0.019, 0.19, 1.9, 14], "900 K": [0.018, 0.18, 1.7, 13]}}, "fermi_level_below_the_valence_band_top_eV": {"300 K": [-0.07, -0.01, 0.09, 0.4], "600 K": [-0.2, -0.08, 0.07, 0.39], "900 K": [-0.35, -0.17, 0.03, 0.37]}, "conductivity_mass_in_electron_masses": {"300 K": [0.63, 0.63, 0.67, 0.9], "600 K": [0.67, 0.68, 0.7, 0.93], "900 K": [0.72, 0.72, 0.75, 0.98]}, "seebeck_mass_in_electron_masses": {"300 K": [0.75, 0.75, 0.76, 0.83], "600 K": [0.76, 0.76, 0.78, 0.85], "900 K": [0.78, 0.79, 0.8, 0.89]}, "highest_power_factor_over_relaxation_time_1e10_W_per_m_K2_s": {"300 K": 4.3, "600 K": 12, "900 K": 20}, "doping_at_that_power_factor_per_cm3": {"300 K": 5e+19, "600 K": 2e+20, "900 K": 3e+20}, "seebeck_coefficient_at_that_power_factor_microvolt_per_K": {"300 K": 135, "600 K": 137, "900 K": 140}, "gap_of_these_bands_eV": 2.72}, "ground_state": {"method": "r²SCAN+rVV10", "program": "dft", "energy_above_hull_meV_per_atom": 39, "magnetic_order": "none"}, "notes_on_the_results": {"notes": ["The bands are r²SCAN's, corrected by a fit to HSE06's own levels at 42 k-points. Near the edges the fit misses a point that is left out of it by about 2 meV, on average.", "The bands have a gap of 2.72 eV, against a gap of 1.84 eV in r²SCAN with spin–orbit coupling.", "Within 0.3 eV of their top, the valence bands have maxima at the zone-boundary point k = (1, 0, 0) (one valley). Here k is in the reciprocal axes of the conventional cell. Valleys with a barrier of under 15 meV between them count as one."], "on_the_method": {"known_error": "In our only tests with gaps over 1 eV in r²SCAN, on three oxides and TiCoSb, whose gaps reach 2.2 eV, it fell short of all 14 measured coefficients, typically by a third."}}, "run_times": {"this_property": ["r²SCAN single point, 2 runs (13 atoms): 8 s (60 k-points) and 14 s (240 k-points) on 4 vCPUs (Intel Xeon 6975P-C).", "r²SCAN single point with band energies, 2 runs (13 atoms, 60 k-points): 10 s (bands at 10 k-points) and 32 s (bands at 116 k-points) on 4 vCPUs.", "r²SCAN+SOC single point with band energies, 6 runs (13 atoms, 60 k-points): from 10 s (bands at 12 k-points) to 26 s (bands at 72 k-points) on 16 vCPUs (AMD EPYC), summing to 1.9 min.", "Gaussian-process model of a hybrid's correction to the bands, 3 runs: 1 to 2 s each on 4 vCPUs (AMD EPYC), summing to 4 s.", "HSE06+SOC single point with band energies, 2 runs (13 atoms, 30 k-points, light settings): 2.2 min (bands at 18 k-points) and 3.1 min (bands at 12 k-points) on 16 vCPUs (AMD EPYC).", "BoltzTraP2, band interpolation and Boltzmann transport (13 atoms, 7 bands, 242 irreducible k-points): 8 s on 4 vCPUs (AMD EPYC).", "BoltzTraP2, band interpolation and search for valleys (13 atoms, 7 bands, 242 irreducible k-points): 4 s on 4 vCPUs (AMD EPYC).", "Together these used 2.0 vCPU-hours."]}}